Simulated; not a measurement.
{"formula": "AgNpBr5", "space_group": "C2/c", "property": "Bader charges", "method": {"name": "r²SCAN+U (U = 1 eV on Np), with Bader's analysis of the density", "program": "our DFT code", "known_error": "In our tests on over 100 crystals, our DFT code's and VASP's mean charges of an element differed by 0.01 e in the median, and by about 0.3 e at most, in perchlorates, where our DFT code's match a calculation with all the electrons."}, "notes": ["Sites are numbered by element in the order of the structure's list, and are given only where an element's atoms differ by 0.05 e or more.", "A Bader charge is not an oxidation state: in a salt it's usually smaller, and in an alloy it also counts how the atoms share the space.", "Our own script averages the atoms' charges, and gives any maximum of the density on a bond between two like atoms of a non-metal or metalloid to those atoms.", "The values leave out spin–orbit coupling.", "The remaining notes are on the crystal's structure and ground state.", "The ground state's moments on neptunium are the spins alone, without the orbital moments that spin–orbit coupling brings. The real moments on neptunium, and their order, may be quite different, or they may vanish.", "r²SCAN+U can choose the wrong magnetic order, or give one to a crystal that really has none."], "values": {"mean_charges_e": {"Ag": 0.54, "Np": 2.17, "Br": -0.54}, "charges_of_unlike_sites_e": {"Br1": -0.61, "Br2": -0.53, "Br3": -0.52}, "mean_basin_volumes_Å3": {"Ag": 25.0, "Np": 19.9, "Br": 40.0}}, "structure": {"cell": {"a": 10.741, "b": 9.784, "c": 10.943, "beta": 117.79}, "sites": [["Ag", "4e", 0, 0.1155, 0.25], ["Np", "4c", 0.25, 0.25, 0], ["Br", "4e", 0, 0.6883, 0.25], ["Br", "8f", 0.1116, 0.3135, 0.1476], ["Br", "8f", 0.1832, 0.0226, 0.4942]], "relaxed_in": "r²SCAN+U (U = 1 eV on Np)", "starting_structure": "a calculated one from the Alexandria database"}, "ground_state": {"method": "r²SCAN+U", "program": "our DFT code", "energy_above_hull_meV_per_atom": 29, "magnetic_order": "antiferromagnetic"}, "notes_on_the_results": {"notes": ["The basins leave out 4% of the cell, where the density is under 0.001 electrons per bohr³."]}, "run_times": {"this_property": ["Our DFT code, r²SCAN+U single point with Bader charges (14 atoms, 98 k-points, spin-polarised): 88 s on 16 vCPUs (Intel Xeon)."]}}